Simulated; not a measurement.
{"formula": "Li4Mn3Sb(PO4)4", "space_group": "P1", "property": "band gap", "method": {"name": "HSE06, without phonons or spin–orbit coupling, but for the values that name the coupling", "program": "dft", "known_error": "In our tests on eight chalcogenides of divalent manganese, HSE06 missed the measured gap by 0.3 eV on average, and was about 1 eV too narrow in the one oxide."}, "notes": ["The least direct gap is taken within one spin.", "That is with the moments along c, and is only an estimate, since a magnet's band edges may be other states in the two methods.", "Coordinates of k are in the reciprocal axes of the conventional cell.", "The remaining notes are on the crystal's structure and ground state.", "r²SCAN+U can choose the wrong magnetic order, or give one to a crystal that really has none."], "caution": "The crystal's structure or ground state is in some doubt; see the notes after the results.", "structure": {"cell": {"a": 4.801, "b": 6.106, "c": 11.2, "alpha": 97.69, "beta": 97.7, "gamma": 90.26}, "sites": [["Li", "1a", 0, 0, 0], ["Li", "1a", 0.0168, 0.5265, 0.0198], ["Li", "1a", 0.6262, 0.6225, 0.4966], ["Li", "1a", 0.6908, 0.1115, 0.4679], ["Mn", "1a", 0.1265, 0.3301, 0.276], ["Mn", "1a", 0.1875, 0.9349, 0.6798], ["Mn", "1a", 0.6058, 0.8139, 0.2139], ["Sb", "1a", 0.5836, 0.3199, 0.7787], ["P", "1a", 0.0657, 0.413, 0.5718], ["P", "1a", 0.2269, 0.8632, 0.3942], ["P", "1a", 0.4072, 0.7474, 0.9285], ["P", "1a", 0.634, 0.2878, 0.099], ["O", "1a", 0.2558, 0.9241, 0.8597], ["O", "1a", 0.2944, 0.5133, 0.8593], ["O", "1a", 0.2972, 0.7709, 0.0531], ["O", "1a", 0.3188, 0.2909, 0.1016], ["O", "1a", 0.3367, 0.6442, 0.3315], ["O", "1a", 0.3463, 0.0474, 0.3305], ["O", "1a", 0.3855, 0.8949, 0.5258], ["O", "1a", 0.3904, 0.4189, 0.5873], ["O", "1a", 0.7242, 0.7544, 0.9404], ["O", "1a", 0.726, 0.2557, 0.9697], ["O", "1a", 0.7833, 0.1034, 0.1645], ["O", "1a", 0.788, 0.5051, 0.1645], ["O", "1a", 0.9088, 0.8669, 0.3883], ["O", "1a", 0.9262, 0.3723, 0.4379], ["O", "1a", 0.9547, 0.6333, 0.6279], ["O", "1a", 0.9641, 0.211, 0.6282]], "relaxed_in": "r²SCAN+U (U = 1.7 eV on Mn)", "starting_structure": "a calculated one from the Alexandria database"}, "values": {"band_gap_eV": 2.25, "gap_type": "between opposite spins", "valence_top_at": "zone-boundary point k = (0.5, 0.5, −0.5)", "conduction_bottom_at": "zone-boundary point k = (0, 0.5, 0)", "least_direct_gap_eV": 3.38, "least_direct_gap_at": "zone-boundary point k = (0, 0.5, −0.5)", "band_gap_with_spin_orbit_eV": 2.23, "sizes_of_the_largest_moments_within_atomic_spheres_μB": {"Mn": 4.26, "Sb": 0.11}}, "ground_state": {"method": "r²SCAN+U", "program": "dft", "energy_above_hull_meV_per_atom": 74, "band_gap_eV": 1.58, "band_gap_with_spin_orbit_eV": 1.56, "magnetic_order": "ferrimagnetic"}, "notes_on_the_results": {"notes": ["The valence top is in the minority spin, and the conduction bottom in the other.", "The gap with spin–orbit coupling is HSE06's, less the 0.02 eV that the coupling takes from the gap in r²SCAN+U on this structure.", "The remaining notes are on the crystal's structure and ground state.", "The crystal's relaxation began in space group Pm with 28 atoms in the primitive cell, and didn't keep that symmetry."]}, "run_times": {"this_property": ["HSE06 single point with band energies (28 atoms, 24 k-points, bands at 4 k-points, spin-polarised): 1.9 min on 16 vCPUs (Intel Xeon)."]}}